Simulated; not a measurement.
{"formula": "Ba2TiSnO6", "space_group": "Fm-3m", "property": "point defect", "of": {"defect": "F on O's site"}, "method": {"name": "r²SCAN supercell at one k-point, searched from several starting structures in PBEsol, corrected for its size, and set against HSE06's band edges", "program": "VASP 6.6.1, with our DFT code for the band edges and the permittivity, and pydefect 0.10.1 for the correction"}, "notes": ["Charges from +1 to −1 were calculated, in a supercell of 60 atoms whose images lie 9.9 Å apart. There, at one mean-value k-point, away from Γ, VASP relaxed nine defect structures with PBEsol, and then, with r²SCAN, the best at each charge that the defect held. A relaxation stops, often at its first step in the second functional, once it is predicted to gain under 4 meV more in the first or 8 meV in the second, and that gain is counted. One that runs out of steps may have up to 50 meV left. The size correction (after Kumagai and Oba) uses a static permittivity of 30.", "Only the nearest neighbours are listed, so longer bonds may be left out. In such a compound of Ti, HSE06's gap may be too wide as well as too narrow, and the levels' depths err with it. The edges' error also passes into the formation energies of charged states, and of those with a shallow or localised carrier.", "The remaining notes are on the crystal's structure and ground state.", "In a wide-gap oxide of Ti, V, Nb, Ta, Mo or W, the gap in r²SCAN is typically 0 to 15% below the measured edge of absorption, by our tests."], "structure": {"cell": {"a": 8.124}, "sites": [["Ba", "8c", 0.25, 0.25, 0.25], ["Ti", "4a", 0, 0, 0], ["Sn", "4b", 0.5, 0.5, 0.5], ["O", "24e", 0.2441, 0, 0]], "relaxed_in": "r²SCAN", "starting_structure": "a calculated one from the Alexandria database"}, "values": {"host_band_gap_eV": 4.48, "stable_charges": [1, 0], "further_charges_may_be_stable": true, "transition_levels": [{"charges": "+1/0", "above_valence_band_eV": 3.61, "below_conduction_band_eV": 0.87, "kind": "electron localised at the defect"}], "formation_energy_with_fermi_level_at_valence_band_top_eV": {"+1": -2.22, "0": 1.39, "-1": 5.92}, "formation_energy_with_fermi_level_in_mid_gap_eV": 0.02, "growth_for_these_energies": {"favours_the_defect": "most", "chemical_potentials_from_elements_at_0_K_eV": {"F": -4.31, "O": -2.8}, "in_equilibrium_with": ["elemental Sn", "solid BaTiO₃ from the Materials Project", "solid BaF₂ from the Materials Project", "solid SnO₂ from the Materials Project"]}, "unpaired_electrons": {"+1": 0, "0": 1}, "capture_of_a_carrier": {"charge_before": 0, "captures": "hole", "zero_phonon_line_eV": 3.61, "relaxation_energy_eV": 0.87, "mean_phonon_energy_meV": 80, "huang_rhys_factor": 10.8, "classical_barrier_to_nonradiative_capture_eV": 2.16, "emission_peak_if_radiative_eV": 2.74, "emission_width_at_300_K_eV": 0.65}}, "ground_state": {"method": "r²SCAN", "program": "our DFT code", "energy_above_hull_meV_per_atom": 0, "magnetic_order": "none"}, "notes_on_the_results": {"notes": ["Aligned by the mean electrostatic potential, HSE06's valence-band top lies 0.78 eV below r²SCAN's, and its conduction-band bottom 0.34 eV above r²SCAN's, whose gap is 3.37 eV with the supercell's settings. These values leave out spin–orbit coupling, which hardly changes the ground state's gap. Unless it is said below, a deep level stays put while those edges move, so its depth changes by that edge's shift.", "At the level (+1/0) the electron is localised on a single Ti (one with 1 F and 5 O neighbours). Its energy is taken from the orbital that it fills, in the distorted cell with that orbital empty, since r²SCAN would spread it out, and moves with the conduction-band bottom from r²SCAN to HSE06. It isn't known whether the defect can turn negative, since no starting structure put a second electron into the first one's distortion.", "At a charge of +1, it has 1 Sn at 2.17 Å, 1 Ti at 2.19 Å and 4 Ba at 2.89 Å, where O had 1 Ti at 1.98 Å, 1 Sn at 2.08 Å and 4 Ba at 2.87 Å. At a charge of 0 the defect has the localised electron. 85% of its orbital is on one Ti. The Ti's 5 bonds to O, of 1.84 to 1.97 Å, lengthen by between 0.02 and 0.13 Å, and its bond to F, of 2.19 Å, shortens by 0.04 Å.", "At a charge of 0 the defect can capture a hole from the valence-band top, which frees 3.61 eV. The atoms then move, by 1.6 amu^½ Å in mass-weighted distance, and give 0.87 eV to phonons, so the emission peaks at 2.74 eV. Of that relaxation, 0.34 eV is the correction for the cell's size, mostly for the ions' polarisation beyond it. The motion and its forces are only those within the cell. By the forces that set off that motion, the phonons' mean energy is 80 meV, and so the Huang–Rhys factor is 11. That makes the band 0.62 eV wide at half its height in the cold, and 0.65 eV at 300 K. The two states' parabolas cross 2.2 eV up, which is the classical barrier to capture without light. Any error in HSE06's gap passes into these energies. Stiff modes rule the phonons' mean energy, so the Huang–Rhys factor is a lower bound. The hole is taken from its band's edge, though by this method it first traps itself in this crystal, by 0.24 eV, which would lower the zero-phonon line by as much. In our tests in GaN, this method's emission peaks were 0.15 to 0.9 eV too low.", "By this method an electron also traps itself in the perfect crystal, by 0.59 eV, so no more than the rest of its depth binds it to the defect.", "F₂ and O₂ are taken as no richer than at 1000 K and 1 bar, and all else is at 0 K. With the Fermi level less than 2.22 eV above the valence-band top its energy is below zero, so it would form until it had pushed the Fermi level back."], "on_the_method": {"known_error": "Twenty donors' levels were 0.15 eV from measured ones on average, but the seven deeper than 0.1 eV were 0.4 off and the worst 1.4; formation energies were 0.5 eV off for Schottky and Frenkel pairs, nearly all in halides, and a like calculation of neutral oxygen vacancies was 0.8 eV off."}}, "run_times": {"this_property": ["Our DFT code, HSE06 single point (10 atoms, 4×4×4 k-mesh): 8 s on 16 vCPUs (AMD EPYC).", "Our DFT code, r²SCAN single point with band energies (10 atoms, 5×5×5 k-mesh, bands at 4 k-points): 8 s on 4 vCPUs (Intel Xeon).", "Our DFT code, r²SCAN DFPT Γ-point phonons, permittivity and Born charges with their ground state (10 atoms, 4×4×4 k-mesh, further k-points of its own for the field's response): 24 s on 4 vCPUs (AMD EPYC).", "pydefect, finite-size charge corrections, 12 runs: 1 to 2 s each on 4 vCPUs (AMD EPYC), summing to 21 s.", "Its runs, timed or not, include those on the perfect crystal, and any on an element, but not those behind its hull of competing phases."]}}